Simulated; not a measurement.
{"formula": "RbTiO(PO4)", "space_group": "Pna2_1", "property": "the elastic constants, and the bulk, shear and Young's moduli", "method": {"name": "small strains, starting from the crystal as relaxed in optB88-vdW", "program": "VASP 6.6.1", "run_in": "optB88-vdW", "as_run": ["VASP strained the relaxed crystal, in optB88-vdW."], "in_general": "The cell is strained slightly along each independent direction, its atoms are relaxed, and the elastic constants are read from the stresses, in the ground state's own method and magnetic order. The moduli are Hill's means for a dense polycrystal at 0 K. They say how a perfect crystal gives at first, and nothing of when it yields or breaks. Our DFT code, VASP or ABINIT gives the forces and stresses, and our own scripts fit the constants to them. Outside our DFT code they also relax the atoms, and they correct VASP's stress for its cutoff."}, "notes": ["VASP strained the relaxed crystal, in optB88-vdW."], "values": {"bulk_modulus_in_GPa": 86, "shear_modulus_in_GPa": 52, "Young's_modulus_in_GPa": 129}, "structure": {"cell": {"a": 13.024, "b": 6.545, "c": 10.577}, "sites": [["Rb", "4a", 0.1066, 0.1913, 0], ["Rb", "4a", 0.1151, 0.7831, 0.2476], ["Ti", "4a", 0.1281, 0.4991, 0.5703], ["Ti", "4a", 0.2467, 0.7625, 0.8199], ["P", "4a", 0.0005, 0.3327, 0.3154], ["P", "4a", 0.1796, 0.0032, 0.563], ["O", "4a", 0.0129, 0.4798, 0.4276], ["O", "4a", 0.0131, 0.5408, 0.6916], ["O", "4a", 0.0949, 0.8078, 0.8368], ["O", "4a", 0.0983, 0.2, 0.2951], ["O", "4a", 0.1119, 0.1922, 0.592], ["O", "4a", 0.1134, 0.8136, 0.5318], ["O", "4a", 0.2202, 0.4601, 0.4332], ["O", "4a", 0.2225, 0.5507, 0.6869], ["O", "4a", 0.2486, 0.4604, 0.1773], ["O", "4a", 0.2479, 0.544, 0.9479]], "relaxed_in": "optB88-vdW", "starting_structure": "a measured one from the Crystallography Open Database"}, "notes_on_the_results": {"notes": ["Elastic constants in GPa (atoms relaxed under strains of about 1%, x along a and y in the plane of a and b): C₁₁ = 159, C₁₂ = 42.8, C₁₃ = 47.5, C₂₂ = 157, C₂₃ = 57.6, C₃₃ = 161, C₄₄ = 53.3, C₅₅ = 52.5, C₆₆ = 44.6.", "A polycrystal, by Hill's mean: bulk modulus 85.7 GPa, shear modulus 51.8 GPa, Young's modulus 129 GPa, Poisson's ratio 0.25."]}, "run_times": {"this_calculation": ["The learned potential PET-OMat, finite-difference Hessian to precondition DFT's relaxation, 7 runs (64 atoms): 25 to 44 s each on 4 vCPUs (AMD EPYC), summing to 4.6 min.", "VASP, optB88-vdW relaxation in a fixed cell for the elastic constants, 7 runs (64 atoms, 24 k-points): from 50 min (3 steps) to 2.1 h (10 steps) on 32 vCPUs, summing to 7.8 h.", "Together these used 251 vCPU-hours."]}}